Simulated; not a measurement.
{"formula": "GdNi(SO4)(OH)3", "space_group": "Pnma", "property": "Mössbauer parameters", "of": {"nucleus": "155Gd"}, "method": {"name": "r²SCAN", "program": "dft", "known_error": "In our tests its isomer shifts missed 17 measured ones by 0.02 mm/s on average, of a range of 0.7."}, "notes": ["The parameters are for atoms at rest. Velocities are for the γ ray of 86.5 keV. They are calculated without the U, on the structure and in the magnetic order that r²SCAN+U gave. The coupling is eQVzz, for the ground level's tabulated quadrupole moment Q of +1270 mb (Stone, IAEA, INDC(NDS)-0833, 2021).", "The isomer shift is against a source in SmPd₃, from the density at the nucleus by a straight line that is fitted to the measured shifts of 17 sites. Thirteen of those sites are in closely related silicides, and none is in an oxide. In our tests on three metals, Vzz was 0.4 to 1.6 times the measured one.", "Spin–orbit coupling is left out, which can move the gradients at and beside Gd. In our tests it moved some heavy elements' by next to nothing, and Bi's in Bi₂Se₃ by over half.", "The gradients are those of the magnetic state, whose order, uneven filling of the orbitals or slight distortion can give a site a gradient or an asymmetry that the structure's symmetry forbids.", "The remaining notes are on the crystal's structure and ground state.", "In our tests on oxides, the gap in r²SCAN with a U missed measured ones by 0.5 eV on average, and was about as often too wide as too narrow.", "r²SCAN+U can choose the wrong magnetic order, or give one to a crystal that really has none."], "caution": "The crystal's structure or ground state is in some doubt; see the notes after the results.", "structure": {"cell": {"a": 7.069, "b": 7.233, "c": 10.366}, "sites": [["Gd", "4c", 0.2413, 0.25, 0.197], ["Ni", "4a", 0, 0, 0], ["H", "4c", 0.2273, 0.25, 0.9246], ["H", "8d", 0.0225, 0.0514, 0.7638], ["S", "4c", 0.1221, 0.25, 0.5537], ["O", "4c", 0.0547, 0.25, 0.4173], ["O", "4c", 0.1252, 0.25, 0.9875], ["O", "4c", 0.4636, 0.25, 0.8548], ["O", "8d", 0.0457, 0.5638, 0.8094], ["O", "8d", 0.2378, 0.0818, 0.5753]], "relaxed_in": "r²SCAN+U (U = 2.4 eV on Ni)", "starting_structure": "a measured one from the Crystallography Open Database"}, "values": {"sites": {"Gd": {"isomer_shift_mm_per_s": 0.6, "quadrupole_coupling_mm_per_s": -12.93, "Vzz_1e21_V_per_m2": -29.4, "asymmetry": 0.09, "Vzz_axis": "at 35° to its shortest bond (to O)"}}}, "ground_state": {"method": "r²SCAN+U", "program": "dft", "energy_above_hull_meV_per_atom": 0, "magnetic_order": "antiferromagnetic", "kind_of_order_is_decided_in_this_method": false}, "notes_on_the_results": {"notes": ["No hyperfine field is given, since in our tests at Eu and Gd its contact part was 3 to 8 times the whole measured field.", "The remaining notes are on the crystal's structure and ground state.", "The magnetic order is undecided, since the lowest states are too close to rank with confidence.", "In rougher runs, whose k-points may differ, another magnetic order lies only 1.9 meV per Gd or Ni atom above the one that is given, and has a gap in r²SCAN+U that is about 0.4 eV narrower."]}, "run_times": {"this_property": ["r²SCAN single point, 2 runs (52 atoms, spin-polarised): 35 s (24 k-points) and 81 s (90 k-points) on 16 vCPUs (AMD EPYC).", "r²SCAN single point with electric field gradients (52 atoms, 90 k-points, spin-polarised): 3.8 min on 16 vCPUs (AMD EPYC).", "Together these used 92 vCPU-minutes."]}}